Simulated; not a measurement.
{"defect": "Si in place of Ti", "place": "in the electrode's outer plane at interface 1", "stack": "monoclinic HfO₂(001) between Ti₃AlC(001) electrodes", "series": ["The electrode's outermost Ti site at interface 1, in a stack of monoclinic HfO₂(001) between Ti₃AlC(001) electrodes, by what takes it", "Si in place of Ti, in a stack of monoclinic HfO₂(001) between Ti₃AlC(001) electrodes, by its depth"], "model": "The clean cell has 276 atoms and an area of 132 Å², with sides of 11.5 and 11.6 Å. It repeats the electrode and the oxide with no vacuum, so it's a shorted capacitor with two interfaces, whose outer planes of metal are 18.8 Å apart. The electrode is 5 atomic planes of cubic antiperovskite Ti₃AlC(001), ending in its planes of Ti and Al, as a stand-in for TiAlC. It's strained by −1.7% and −3.0% in the plane, to fit the oxide, which has r²SCAN's lattice. The oxide has its exact formula, with no further oxygen for the electrode. From interface 1 to 2, its planes of 10 cations have 10, 20, 20, 20, 20, 20 and 10 O atoms before, between and after them. The learned potential PET-MAD annealed its faces from 2200 K, with springs that kept the electrode whole and the layers from mixing. r²SCAN took the lowest of 2 such stacks, tried 14 local disturbances on it (none of the last round lowered it by over 0.06 eV), and relaxed its atoms and period. It is one model, and a real interface has many structures.", "method": "Plane-wave PAW DFT, with waves that fade out about a cutoff of 510 eV and end at 561, a shifted 2×2×1 k-mesh and 0.2 eV of Gaussian smearing, extrapolated to none. The meta-GGA r²SCAN relaxed all the atoms. The screened hybrid HSE06, the meta-GGA LAK and the GGA PBEsol are single points on its structures. Each functional's last run had a search for lower electronic states, and a free spin unless a note says otherwise. A hybrid gives the oxide the widest gap of these, and is the least suited to the metal. The learned potential PET-MAD relaxed 26 starts at this site. r²SCAN relaxed 3 of the resulting forms. Before r²SCAN's lowest form was chosen, another learned potential relaxed 64 distortions of the best so far, and r²SCAN relaxed 2 of the new forms that it gave. The lattice is the clean stack's. Every formation energy includes r²SCAN's step to a 4×4×1 mesh, which is −0.02 eV. The oxide's band edges are its bulk's in the same functional, lined up by the potential at its inner atoms. The cell is neutral, so any charge on the defect comes from the electrodes, whose Fermi level sets it. Every value is for this cell's 7.5 × 10¹³ defects per cm², with no correction to a lone defect. Inside the oxide that density favours smaller charges, lowers a positive defect's levels and raises a negative one's. No value has vibrations or temperature.", "known_errors": "Against 10 measured barriers for electrons, in stacks with stoichiometric interfaces, HSE06 was 1.34 eV off on average (42% of their size), mostly too low. That failed our check, as it did no better between like cases than predicting no change. Against 8 measured barriers for electrons, in stacks with oxidised interfaces, HSE06 was 0.80 eV off on average (25% of their size), mostly too low. That failed our check, as it did no better between like cases than predicting no change. A defect's shift of the barrier had the measured sign in 9 of 9 cases in HSE06, as a median over sites, though 7 of those medians were under 0.1 eV. No formation energy or size of a shift was checked. Where this model's barriers differ from a real gate's, a defect inside the oxide can take another charge there, and its energy differs by about its charge times that. In r²SCAN, doubling the cell's area (at one k-point) lowered the formation energies of charged defects inside the oxide by 0.07 to 0.21 eV in HfO₂ (four cases, averaging 3.5% of their mean size) and by 0.4 to 0.5 eV in SiO₂ (three, 23%). It moved two in amorphous Al₂O₃ by −0.1 and +0.7 eV, the second of which had rebuilt the small cell's glass, and two at an interface by up to 0.06 eV. A harder search, from other random starts, agreed within 0.02 eV in 22 of 23 sampled cases, and lowered one O vacancy in a glass by 1.4 eV (23%). Both used only PET-MAD. Further starts from another learned potential lowered 5 of 50 cases by over 0.1 eV, by a median of 0.4 eV (19%) and up to 4.8, and the method says whether this case had those. No search annealed, so a lower form can still be missed, above all in a glass.", "notes": ["In r²SCAN O105 has left its site, 2.0 Å from the electrode's outer plane at interface 1, for a place 2.3 Å away and 2.0 Å from the electrode's outer plane at interface 1. So the values are of the defect together with that rearrangement.", "In PBEsol the oxide's inner atoms hold a little charge at the Fermi level, in the tails of the electrode's states or in states of their own.", "With a free spin HSE06 makes a false magnet of this electrode (0.12 μB on its average atom), so its values here have no spin.", "In LAK and r²SCAN the spins of far atoms differ from the clean stack's, which adds noise to that energy."], "conventions": "A formation energy exchanges atoms with Si and hcp Ti. A solid element has its r²SCAN structure and no spin, and a hybrid's energy for a metal is a doubtful zero. Edges and peaks count from the Fermi level, and the near atoms' places from the defect, with z rising through the oxide from interface 1 to 2. The barrier runs from the Fermi level to the oxide's conduction edge. The bands' shift fades towards a far electrode because the two are shorted. The barrier's shift follows that of the bands back to the nearer interface, and a positive one raises the electrode's effective work function.", "the_site_in_the_clean_stack_in_r²SCAN": [{"atom": "Ti95", "bonds_angstrom": ["O 1.96", "C 2.14", "Al 2.65", "Al 2.73", "Al 2.91", "Al 3.11"], "bader_charge": 1.27}], "formation_energy_eV": {"HSE06": 1.74, "LAK": 1.79, "r²SCAN": 1.66, "PBEsol": 1.36}, "electron_barrier_of_the_clean_interface_eV": {"HSE06": 0.85, "LAK": 0.69, "r²SCAN": 0.57, "PBEsol": 0.41}, "shift_of_that_barrier_eV": {"HSE06": 0.08, "LAK": 0.08, "r²SCAN": 0.07, "PBEsol": 0.05}, "agreement_of_the_functionals": {"formation_energy": "the same sign in all, with a spread of 0.43 eV, or 26% of its mean size", "shift_of_the_barrier": "the same sign in all, with a spread of 0.03 eV, or 43% of its mean size"}, "relaxed_structure": {"r²SCAN": {"bonds_angstrom": {"Si277": {"C80": 1.99, "Al94": 2.72, "Al93": 2.73, "Hf109": 3.22}}, "new_bonds_between_host_atoms_angstrom": {"Al87–O105": 1.86, "O105–Hf111": 2.08}, "broken_bonds_angstrom": {"O105–Hf109": 4.33}, "largest_move_of_a_host_atom_angstrom": {"within 5 Å": 2.24, "beyond": 0.22}, "near_atoms_angstrom": {"Si277": [0.0, 0.0, 0.0], "C80": [-0.16, 0.03, -1.98], "Ti79": [1.22, -1.43, -1.93], "Al94": [2.71, 0.19, -0.18], "Al93": [-0.18, 2.72, 0.08], "Ti59": [-1.62, -1.37, -1.75], "Al87": [-2.82, 0.22, 0.25], "Ti78": [1.25, 1.52, -2.07], "Ti67": [-1.6, 1.46, -1.86], "Al96": [-0.25, -2.87, 0.05], "O105": [-2.33, 0.36, 2.03], "Hf109": [1.94, -0.11, 2.56], "O100": [-1.16, -2.75, 1.7], "Hf115": [-1.42, -1.16, 3.01], "Ti90": [2.84, -2.55, 0.21], "Ti86": [2.58, 2.87, 0.09], "O103": [2.68, -1.92, 2.2]}}}, "other_minima_without_the_electronic_search": {"r²SCAN": [{"eV_higher": 0.11, "bonded_to": "two Al, two Hf and two Ti"}, {"eV_higher": 0.37, "bonded_to": "four Ti, two Al and one Hf", "spin_in_the_oxide_muB": 0.1}, {"eV_higher": 0.41, "bonded_to": "one Al, one C and one O", "spin_in_the_oxide_muB": 0.2}, {"eV_higher": 0.78, "bonded_to": "four Ti, one Al and one C", "spin_in_the_oxide_muB": 0.1}]}, "electrons": {"HSE06": {"oxide_edges_nearest_the_defect_in_the_clean_stack_eV": {"valence": -4.83, "conduction": 0.85}, "bader_charges": {"Si277": -0.52, "C80": -2.49, "Al94": -0.87, "Al93": -0.66, "Hf109": 2.14}, "their_changes_from_the_clean_stack": {"C80": -0.11, "Al94": 0.38, "Al93": 0.51, "Hf109": -0.2}, "shift_of_the_oxide's_bands_eV_by_distance_from_that_interface": {"4 Å": 0.07, "7 Å": 0.06, "10 Å": 0.04, "12 Å": 0.02, "15 Å": 0.0}}, "LAK": {"oxide_edges_nearest_the_defect_in_the_clean_stack_eV": {"valence": -4.11, "conduction": 0.69}, "bader_charges": {"Si277": -0.64, "C80": -2.6, "Al94": -1.09, "Al93": -0.9, "Hf109": 2.18}, "their_changes_from_the_clean_stack": {"C80": -0.12, "Al94": 0.46, "Al93": 0.58, "Hf109": -0.19}, "spin_on_the_near_atoms_muB": 0.75, "shift_of_the_oxide's_bands_eV_by_distance_from_that_interface": {"4 Å": 0.06, "7 Å": 0.06, "10 Å": 0.04, "12 Å": 0.03, "15 Å": 0.02}}, "r²SCAN": {"oxide_edges_nearest_the_defect_in_the_clean_stack_eV": {"valence": -4.02, "conduction": 0.57}, "bader_charges": {"Si277": -0.55, "C80": -2.43, "Al94": -0.9, "Al93": -0.72, "Hf109": 2.09}, "their_changes_from_the_clean_stack": {"C80": -0.13, "Al94": 0.4, "Al93": 0.5, "Hf109": -0.2}, "spin_on_the_near_atoms_muB": 0.75, "shift_of_the_oxide's_bands_eV_by_distance_from_that_interface": {"4 Å": 0.06, "7 Å": 0.05, "10 Å": 0.04, "12 Å": 0.03, "15 Å": 0.01}}, "PBEsol": {"oxide_edges_nearest_the_defect_in_the_clean_stack_eV": {"valence": -3.56, "conduction": 0.41}, "bader_charges": {"Si277": -0.45, "C80": -2.27, "Al94": -0.69, "Al93": -0.54, "Hf109": 1.98}, "their_changes_from_the_clean_stack": {"C80": -0.12, "Al94": 0.32, "Al93": 0.4, "Hf109": -0.2}, "spin_on_the_near_atoms_muB": 0.01, "shift_of_the_oxide's_bands_eV_by_distance_from_that_interface": {"4 Å": 0.04, "7 Å": 0.03, "10 Å": 0.02, "12 Å": 0.01, "15 Å": 0.0}}}, "run_times": ["search of the defect's forms with the learned potential PET-MAD (276 atoms): 475 s on 16 vCPUs (AMD EPYC).", "relaxation with r²SCAN (276 atoms): 187 s on 16 vCPUs (AMD EPYC).", "single point with r²SCAN, 3 runs (276 atoms): 1,720 to 5,870 s each on 32 vCPUs (AMD EPYC, AMD EPYC 9755).", "relaxation with r²SCAN, 6 runs (276 atoms): 1,048 to 3,496 s each on 32 vCPUs (AMD EPYC, AMD EPYC 9755, Intel Xeon).", "relaxations with a learned potential, and not DFT (276 atoms): 11 s on one shared H100.", "single point with r²SCAN (276 atoms): 109 s on one H200.", "single point with r²SCAN (276 atoms): 5,187 s on 60 vCPUs (AMD EPYC).", "single point with HSE06, 2 runs (276 atoms): 100 to 821 s each on one H200.", "run in the DFT code that needed a larger machine (276 atoms): 1,699 s on 32 vCPUs (Intel Xeon).", "single point with HSE06 (276 atoms): 2,460 s on 60 vCPUs (AMD EPYC).", "single point with LAK, 2 runs (276 atoms): 1,757 to 2,001 s each on 32 vCPUs (AMD EPYC, Intel Xeon).", "single point with PBEsol, 2 runs (276 atoms): 1,761 to 2,325 s each on 32 vCPUs (AMD EPYC, Intel Xeon)."]}